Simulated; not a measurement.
{"formula": "Ge3Si13", "space_group": "P1", "property": "point defect", "of": {"defect": "P on Ge's site", "site": ["Ge", "1a", 0, 0, 0]}, "method": {"name": "HSE06 supercell at one k-point, with the atoms held where r²SCAN left them after a search in PBEsol, and corrected for its size", "program": "VASP 6.6.1, with our DFT code for the band gap and the permittivities, and pydefect 0.10.1 for the correction"}, "notes": ["Only the nearest neighbours are listed, so longer bonds may be left out.", "A shallow level's depth isn't the hybrid's own, since the model takes its mass and permittivity from the study in r²SCAN."], "caution": "Some of these results are doubtful; see the notes after them.", "values": {"host_band_gap_eV": 1.1, "stable_charges": [1, 0], "further_charges_may_be_stable": true, "transition_levels": [{"charges": "+1/0", "above_valence_band_eV": 1.08, "below_conduction_band_eV": 0.03, "kind": "shallow donor"}]}, "structure": {"cell": {"a": 6.714, "b": 10.254, "c": 10.255, "alpha": 81.78, "beta": 70.9, "gamma": 83.74}, "sites": [["Ge", "1a", 0, 0, 0], ["Ge", "1a", 0.0008, 0.3736, 0.8759], ["Ge", "1a", 0.3724, 0.6059, 0.046], ["Ge", "1a", 0.5001, 0.8155, 0.062], ["Ge", "1a", 0.8728, 0.6735, 0.3581], ["Ge", "1a", 0.8739, 0.5506, 0.7305], ["Si", "1a", 0.0004, 0.2499, 0.2506], ["Si", "1a", -0.0003, 0.8787, 0.3754], ["Si", "1a", 0.0002, 0.755, 0.7478], ["Si", "1a", 0.0025, 0.498, 0.4966], ["Si", "1a", 0.3723, 0.8614, 0.2995], ["Si", "1a", 0.3725, 0.7369, 0.6708], ["Si", "1a", 0.3736, 0.1109, 0.5464], ["Si", "1a", 0.3746, 0.2329, 0.1717], ["Si", "1a", 0.3747, 0.4839, 0.4215], ["Si", "1a", 0.378, 0.9884, 0.9176], ["Si", "1a", 0.3794, 0.3597, 0.7941], ["Si", "1a", 0.4931, 0.6882, 0.4384], ["Si", "1a", 0.4962, 0.5636, 0.8082], ["Si", "1a", 0.499, 0.0631, 0.3134], ["Si", "1a", 0.5004, 0.1896, 0.9363], ["Si", "1a", 0.5008, 0.3127, 0.5613], ["Si", "1a", 0.5001, 0.4338, 0.1894], ["Si", "1a", 0.5002, 0.9393, 0.6854], ["Si", "1a", 0.8718, 0.1713, 0.857], ["Si", "1a", 0.8725, 0.0487, 0.2369], ["Si", "1a", 0.8722, 0.4203, 0.1126], ["Si", "1a", 0.8748, 0.2968, 0.4835], ["Si", "1a", 0.8739, 0.9249, 0.6084], ["Si", "1a", 0.8776, 0.7947, 0.982], ["Si", "1a", 0.9948, 0.6234, 0.1228], ["Si", "1a", 0.9994, 0.1264, 0.6239]], "relaxed_in": "r²SCAN", "starting_structure": "a calculated one from the Open Quantum Materials Database"}, "ground_state": {"method": "r²SCAN", "program": "our DFT code", "energy_above_hull_meV_per_atom": 5, "magnetic_order": "none"}, "notes_on_the_results": {"notes": ["Charges from +1 to −1 were calculated, in a supercell of 64 atoms whose images lie 10.3 Å apart. There, at one mean-value k-point, away from Γ, VASP relaxed twelve defect structures with PBEsol, and then, with r²SCAN, the best at each charge that the defect held. A relaxation stops, often at its first step in the second functional, once it is predicted to gain under 4 meV more in the first or 8 meV in the second, and that gain is counted. One that runs out of steps may have up to 50 meV left. The size correction (after Kumagai and Oba) uses a static permittivity of 12.2. Of three sites it is on the one that is lowest at a charge of +1, by 0.02 and 0.05 eV in PBEsol. Its other charges were started only there, and on another site its levels may differ. Of the six sites that Ge has, only three were calculated.", "VASP then ran HSE06 on two of the defect's structures and on the perfect cell, with the atoms held. Those are the states that were stable in r²SCAN or might become so, and the hybrid hasn't tested any other charge. The valence-band top is the perfect cell's highest level, moved by r²SCAN's step from its k-point to the true top, and the gap of 1.1 eV is HSE06's by our DFT code.", "As the Fermi level rises through the gap, the defect's charge goes from +1 to 0. (+1/0) is shallow: no deeper state of its electron was found, and a hydrogen-like model with a calculated band mass of 0.28 free-electron masses binds it by roughly 0.026 eV. No negative state was found to be stable in the gap.", "Counting from the valence-band top, the study from r²SCAN's energies, in the same gap, has (+1/0) shallow, about 0.026 eV from the conduction-band bottom by a hydrogen-like model.", "At a charge of +1, it has 4 Si at 2.35 Å, where Ge had 4 Si at 2.40 Å.", "In HSE06 some of the charge is in a band at a charge of 0, so that state is left out.", "At a charge of −1 the extra electrons spread widely from each of the search's usual starting structures that settled in PBEsol, whose conduction band lies too low. So four distorted starting structures were relaxed again at a k-point where that band lies 0.25 eV higher. None gave a settled structure with those electrons localised in the gap. A DX centre isn't ruled out.", "These further numbers aren't settled. A state at a charge of 0 isn't counted, since some of the charge is in a band. If it is counted, then by HSE06's own states, at +1 and 0, (+1/0) lies 0.04 eV inside the conduction band. The energy of so spread an electron depends on the cell. At its one k-point, the perfect crystal's lowest empty level lies 0.38 eV above the conduction-band bottom, and the electron gains up to 0.10 eV by exchange with itself.", "The remaining notes are on the crystal's structure and ground state.", "At its size, the gap in r²SCAN is typically 20 to 40% too narrow, by our tests, and can be under half the real one."], "on_the_method": {"known_error": "Twenty donors' levels were 0.13 eV from measured ones on average, but the eight deeper than 0.1 eV were 0.3 off and the worst 1.2."}}, "run_times": {"this_property": ["Our DFT code, r²SCAN single point (32 atoms, 18 k-points): 2.0 min on 4 vCPUs (AMD EPYC 7R43).", "Our DFT code, HSE06 single point with band energies (32 atoms, 18 k-points, bands at 7 k-points): 9.7 min on 32 vCPUs (AMD EPYC).", "Our DFT code, r²SCAN single point with band energies (32 atoms, 40 k-points, bands at 4 k-points): 44 s on 4 vCPUs (AMD EPYC 9R45).", "Our DFT code, r²SCAN DFPT Γ-point phonons, permittivity and Born charges with their ground state (32 atoms, 40 k-points, 105-point k-mesh for the density and further k-points of its own for the field's response): 8.2 min on 16 vCPUs (AMD EPYC).", "pydefect, finite-size charge corrections, 12 runs: 2 to 3 s each on 4 vCPUs, summing to 25 s.", "Its runs, timed or not, include those on the perfect crystal, and the semilocal search for the defect's structures."]}}